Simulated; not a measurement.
{"formula": "CoFeRhS4", "space_group": "P4_122", "property": "magnetic ground state among collinear orders", "method": {"name": "r²SCAN", "program": "dft", "known_error": "On metals of V to Ni other than oxides and halides in our tests, it told rightly whether a magnet has a net moment or is an antiferromagnet in 82 of 96, made strong magnets' net moments 14% too large on average, and gave moments to 13 of 22 that have no magnetic order. Its competing phases and elements may have used any of our builds. Put on one zero, their energies agreed within 0.13 meV per atom in nine of ten, but about one magnetic run in fifty ended in another state."}, "notes": ["The moments are spins alone, and a site's is that within a sphere whose radius is about 0.4 of its atom's shortest bond.", "A label such as S1 counts that element's sites, in the structure's order.", "The polarisation is averaged over about 0.1 eV.", "In our tests r²SCAN made most magnetic metals' net moments too large, a few by over half. A weak moment can be several times too large, and even a large one may not be real."], "caution": "Some of these results are doubtful; see the notes after them.", "structure": {"cell": {"a": 6.972, "c": 9.785}, "sites": [["Co", "4c", 0.2575, 0.2575, 0.375], ["Fe", "4a", 0, 0.242, 0], ["Rh", "4b", 0.5, 0.2454, 0], ["S", "8d", 0.0065, 0.2539, 0.7525], ["S", "8d", 0.2537, 0.4798, -0.0076]], "relaxed_in": "r²SCAN", "starting_structure": "a calculated one from the Open Quantum Materials Database"}, "values": {"magnetic_order": "ferrimagnetic", "kind_of_order_is_decided_in_this_method": true, "net_moment_μB_per_formula_unit": 2.0, "magnetisation_T": 0.2, "site_moments_μB": {"Co": -2.0, "Fe": 3.64, "S1": 0.09, "S2": 0.04}, "spin_polarisation_at_fermi_level_percent": 6, "whole_band_gap_of_the_insulating_spin_eV": 0.2, "list_of_orders": [{"order": "the ground state's order (spins opposed in none of the Fe–Fe pairs at 3.42 Å, all of the Co–Fe pairs at 4.09 Å and all at 4.11 Å)", "energy_meV_per_magnetic_atom": -225}, {"order": "spins opposed in none of the Fe–Fe pairs at 3.42 Å, all of the Co–Fe pairs at 4.09 Å and 3/4 at 4.11 Å", "energy_meV_per_magnetic_atom": -201}, {"order": "spins opposed in none of the Fe–Fe pairs at 3.42 Å, all of the Co–Fe pairs at 4.09 Å and half at 4.11 Å", "energy_meV_per_magnetic_atom": -178}, {"order": "spins opposed in all of the Fe–Fe pairs at 3.42 Å, half of the Co–Fe pairs at 4.09 Å and 3/4 at 4.11 Å", "energy_meV_per_magnetic_atom": -144}, {"order": "parallel spins", "energy_meV_per_magnetic_atom": 0}]}, "ground_state": {"method": "r²SCAN", "program": "dft", "energy_above_hull_meV_per_atom": 30}, "notes_on_the_results": {"notes": ["By their coarse meshes of k-points, the list's energies can be several meV off.", "Spins are parallel out to 3.42 Å, and opposed in all of the Co–Fe pairs at 4.09 Å and in all at 4.11 Å.", "This is the lowest state found from 45 collinear starts. The list's distances and energies, per Co or Fe atom, are from rougher runs with fewer k-points, on one structure close to the final one. With the two compared states relaxed and with the full k-points, this state lies 156 meV per Co or Fe atom below parallel spins. The list leaves out further states, from −123 up.", "It is a half-metal, with its gap in the minority spin. The polarisation's average reaches an edge of that gap, so the polarisation isn't a half-metal's 100% in the other spin, and the crystal may only be near one.", "The ground state's bands, in r²SCAN, touch or overlap only slightly, and that functional can close a real gap."]}}